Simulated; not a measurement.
{"formula": "CoPd6Cu5", "space_group": "Immm", "property": "electric field gradients and quadrupole couplings", "method": {"name": "r²SCAN", "program": "dft", "known_error": "In our tests on 74 crystals, none a known magnet or with a U, 83 quadrupole couplings lay typically 10% from the measured ones, but small ones can be far off, and in four salts with nearly degenerate d orbitals Fe's Mössbauer splittings were mostly 1.6 to 3 times too large."}, "notes": ["The gradients are those of the magnetic state, whose order, uneven filling of the orbitals or slight distortion can give a site a gradient or an asymmetry that the structure's symmetry forbids. An NQR line leaves out the hyperfine field of that order, which would split it.", "The remaining notes are on the crystal's structure and ground state.", "r²SCAN can give a metal moments that are too large, or that the real one lacks, and can choose the wrong order."], "caution": "Some of these results are doubtful; see the notes after them.", "structure": {"cell": {"a": 4.222, "b": 5.965, "c": 12.651}, "sites": [["Co", "2a", 0, 0, 0], ["Pd", "4h", 0, 0.2496, 0.5], ["Pd", "8l", 0, 0.2496, 0.1661], ["Cu", "2d", 0.5, 0, 0.5], ["Cu", "4i", 0, 0, 0.3328], ["Cu", "4j", 0.5, 0, 0.1674]], "relaxed_in": "r²SCAN", "starting_structure": "a calculated one from the Alexandria database"}, "values": {"sites": null}, "ground_state": {"method": "r²SCAN", "program": "dft", "energy_above_hull_meV_per_atom": 0, "magnetic_order": "ferromagnetic"}, "notes_on_the_results": {"notes": ["The gradients are for atoms at rest. Vzz is the tensor's principal value of largest size, in 10²¹ V/m², and η its asymmetry. C_Q is the size of eQVzz/h, for ⁶³Cu, which has spin 3/2 and Q = −220 mb (Stone, IAEA, INDC(NDS)-0833, 2021). A site's number counts its element's sites in the structure's order. None is given as a value, since a gradient at Cu didn't settle.", "At Cu1, Vzz = −0.66 along c and η = 0.49, so ⁶³Cu has C_Q = 3.50 MHz and its NQR line at 1.82 MHz. A coarser mesh of k-points changes it by 5%.", "The gradient at Cu2 didn't settle, since its Vzz of about +0.09 changes by 0.07 on a coarser mesh of k-points.", "At Cu3, Vzz = +0.32 along c and η = 0.27, so ⁶³Cu has C_Q = 1.71 MHz and its NQR line at 0.863 MHz. A coarser mesh of k-points changes it by 19%.", "By Löwdin's projections, Cu1's d orbitals hold 9.77 electrons, and dxy + dx²−y² − (dxz + dyz)/2 − dz² is −0.01, with z along the axis of Vzz; Cu3's d orbitals hold 9.77 electrons, and dxy + dx²−y² − (dxz + dyz)/2 − dz² is 0.00, with z along the axis of Vzz. These counts move charge from anions to cations, so they compare only between sites with like neighbours, and to about 0.03 electron. A positive imbalance makes Vzz more positive, but uneven p orbitals, which aren't counted, often outweigh it.", "Vzz at other sites: Co −0.85 (with η = 0.93, so of unsure sign), Pd1 −1.77, Pd2 +2.13.", "At another element's site that isn't called unsure, a coarser mesh of k-points may change the gradient by up to a quarter, or by 0.04 × 10²¹ V/m² where it is small."]}, "run_times": {"this_property": ["r²SCAN single point with electric field gradients, 2 runs (12 atoms, spin-polarised): 91 s (540 k-points) and 3.8 min (1,125 k-points) on 16 vCPUs (Intel Xeon).", "r²SCAN single point (12 atoms, 560 k-points, spin-polarised): 1.7 min on 16 vCPUs (Intel Xeon).", "Together these used 1.9 vCPU-hours."]}}